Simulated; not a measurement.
{"formula": "CaIr4As12", "space_group": "Im-3", "property": "relaxed structure and formation energy", "method": {"name": "r²SCAN", "program": "dft", "known_error": "On compounds other than oxides and halides in our tests, it missed measured formation enthalpies by 0.06 eV per atom and volumes by 1.6% on average. Its competing phases and elements may have used any of our builds. Put on one zero, their energies agreed within 0.13 meV per atom in nine of ten, but about one magnetic run in fifty ended in another state."}, "notes": ["A learned potential took the relaxation's first steps, and DFT finished it. No distortion of lower symmetry was looked for, except any that an order of spins or orbitals brings, so the crystal may be unstable against one.", "The values with spin–orbit coupling rest on a further run, with no atom moved. All the others leave it out.", "The hull is built from a list of measured and predicted phases of these elements, in the same method. Most of those were relaxed by a learned potential and then loosely by DFT, which in a few left the potential's cell as it was.", "In our tests the cohesive energies of 22 transition metals missed by 0.4 eV per atom on average, and a compound carries its elements' errors in proportion.", "The states at the Fermi level are averaged over about 0.1 eV.", "The formation energy is relative to fcc Ca, fcc Ir and black As (not its usual form).", "Our list of phases has no other structure of this formula, so none was compared."], "structure": {"cell": {"a": 8.6}, "sites": [["Ca", "2a", 0, 0, 0], ["Ir", "8c", 0.25, 0.25, 0.25], ["As", "24g", 0, 0.1449, 0.3452]], "relaxed_in": "r²SCAN", "before_relaxation": {"source": "a calculated one from the Alexandria database", "space_group": "Im-3", "cell": {"a": 8.679}, "sites": [["Ca", "2a", 0, 0, 0], ["Ir", "8c", 0.25, 0.25, 0.25], ["As", "24g", 0, 0.1464, 0.3459]]}}, "values": {"formation_energy_eV_per_atom": -0.523, "energy_above_hull_meV_per_atom": 76, "cohesive_energy_eV_per_atom": 4.35, "band_gap_eV": 0.0, "states_at_fermi_level_per_eV_per_atom": 0.29, "unenhanced_sommerfeld_coefficient_mJ_per_K2_per_mol_of_atoms": 0.68, "density_g_per_cm3": 8.92, "volume_Å3_per_atom": 18.7, "magnetic_order": "none", "formation_energy_with_spin_orbit_eV_per_atom": -0.518, "band_gap_with_spin_orbit_eV": 0.0, "states_at_fermi_level_with_spin_orbit_per_eV_per_atom": 0.28, "dimensions_of_bonding": 3, "is_polar": false, "nearest_neighbours_Å": {"Ir–As": 2.47, "Ca–As": 3.22}, "neighbours": {"Ca": "12 As at 3.22 Å [distorted CaAs₁₂ icosahedron]", "Ir": "6 As at 2.47 Å [IrAs₆ octahedron, angles 85 to 95°]", "As": "2 Ir at 2.47 Å, 2 As at 2.49 and 2.66 Å and 1 Ca at 3.22 Å"}, "shortest_distances_of_other_pairs_Å": {"Ca–Ir": 3.72}, "lowest_mixture_of_other_formulas": [{"formula": "IrAs3", "space_group": "Im-3", "share_of_atoms": 0.706, "formation_energy_eV_per_atom": -0.495, "structure_is_from": "the Materials Project"}, {"formula": "IrAs2", "space_group": "P2_1/c", "share_of_atoms": 0.176, "formation_energy_eV_per_atom": -0.555, "structure_is_from": "the Materials Project"}, {"formula": "CaAs", "space_group": "P-62m", "share_of_atoms": 0.118, "formation_energy_eV_per_atom": -1.288, "structure_is_from": "the Materials Project"}], "energy_above_that_mixture_meV_per_atom": 76}, "notes_on_the_results": {"notes": ["Through its 12 As, Ca shares faces with 8 Ir. Through its 6 As, Ir shares faces with 2 Ca, and corners with 6 Ir (Ir–As–Ir 121°).", "No moments survive from a start with parallel spins."]}, "run_times": {"relaxation_and_ground_state": ["The learned potential PET-MAD, first guess at the structure, which DFT may not use (17 atoms): 17 s on 4 vCPUs (AMD EPYC).", "r²SCAN single point, 4 runs (17 atoms): from 11 s (5×5×5 k-mesh, light settings) to 19 s (5×5×5 k-mesh, spin-polarised, light settings) on 4 vCPUs (Intel Xeon), summing to 65 s.", "r²SCAN relaxation (17 atoms, 5×5×5 k-mesh, 5 steps): 9 s on 16 vCPUs (Intel Xeon).", "r²SCAN single point with band energies (17 atoms, 6×6×6 k-mesh, bands at 59 k-points): 17 s on 16 vCPUs (Intel Xeon).", "r²SCAN single point with density of states (17 atoms, 4×4×4 k-mesh, 8×8×8 k-mesh for the density of states): 7 s on 16 vCPUs (Intel Xeon).", "r²SCAN+SOC single point with density of states (17 atoms, 4×4×4 k-mesh, 8×8×8 k-mesh for the density of states): 38 s on 16 vCPUs (Intel Xeon).", "Together these used 24 vCPU-minutes."]}}